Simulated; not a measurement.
{"formula": "Ba4Sb2O", "space_group": "I4/mmm", "property": "effective masses", "method": {"name": "r²SCAN+rVV10 without spin–orbit coupling or phonons, as the bare bands' conductivity masses, averaged over each edge's carriers at 300 K", "program": "The DFT code and BoltzTraP2 26.3.1", "known_error": "In our tests against HSE06 with spin–orbit coupling, r²SCAN's mean masses were 8% off for the electrons of 12 semiconductors and 13% off for the holes of nine, which were mostly too light."}, "notes": ["A carrier's mass is the harmonic mean over directions.", "The distance to the next band is the least at one k-point, among the states within 0.1 eV of the edge.", "Spin–orbit coupling on its heavy atoms can change the masses markedly.", "Coordinates of k are in the reciprocal axes of the conventional cell.", "The remaining notes are on the crystal's structure and ground state.", "Without spin–orbit coupling, a narrow gap in r²SCAN+rVV10 of a compound of Sb, Te, Hg or Tl can be too wide as well as too narrow.", "With spin–orbit coupling a gap in r²SCAN+rVV10 is usually too narrow, so it needn't be nearer the real one than the gap without."], "values": {"electron_mass_mₑ": 0.25, "electron_masses_by_direction_mₑ": {"in the ab plane": 0.19, "along c": 0.84}, "electron_density_of_states_mass_mₑ": 0.29, "effective_density_of_conduction_states_at_300_K_per_cm3": 3.9e+18, "conduction_bottom_at": "zone-boundary point k = (0, 0, 1)", "distance_to_the_next_conduction_band_eV": 0.43, "hole_mass_mₑ": 0.37, "hole_masses_by_direction_mₑ": {"in the ab plane": 0.26, "along c": 4.5}, "hole_density_of_states_mass_mₑ": 1.0, "effective_density_of_valence_states_at_300_K_per_cm3": 2.6e+19, "valence_top_at": "zone-boundary point k = (0, 0, 1)", "distance_to_the_next_valence_band_eV": 0.0}, "structure": {"cell": {"a": 5.247, "c": 18.236}, "sites": [["Ba", "4c", 0, 0.5, 0], ["Ba", "4e", 0, 0, 0.1704], ["Sb", "4e", 0, 0, 0.3623], ["O", "2a", 0, 0, 0]], "relaxed_in": "r²SCAN+rVV10", "starting_structure": "a calculated one from the Materials Project"}, "ground_state": {"method": "r²SCAN+rVV10", "program": "dft", "energy_above_hull_meV_per_atom": 0, "magnetic_order": "none"}, "notes_on_the_results": {"notes": ["Two bands meet at the valence top."]}, "run_times": {"this_property": ["r²SCAN+rVV10 single point with band energies, 5 runs (7 atoms, 100 k-points): from 9 s (bands at 1 k-point) to 36 s (bands at 212 k-points) on 4 vCPUs, summing to 92 s.", "r²SCAN+rVV10 single point with band energies, 2 runs (7 atoms, 100 k-points, bands at 320 k-points): 12 to 13 s each on 16 vCPUs (AMD EPYC).", "BoltzTraP2, band interpolation and Boltzmann transport (7 atoms, 4 bands, 423 irreducible k-points): 7 s on 4 vCPUs (AMD EPYC).", "Together these used 13 vCPU-minutes."]}}